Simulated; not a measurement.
{"formula": "KNa3Cu2As2", "space_group": "Pm", "property": "refractive index and optical absorption", "method": {"name": "r²SCAN by independent particles, moved to HSE06's gap, without excitons, local fields, phonons or spin–orbit coupling", "program": "dft", "known_error": "In our tests on 54 crystals with direct gaps over 1.2 eV, it missed the refractive index measured below the gap by 3% on average, while Abbe numbers were about a quarter too high, and absorption near the edge was often only half the measured."}, "notes": ["The onsets share the error of HSE06's gap. In our tests on 80 compounds of Cu or Ag, HSE06 missed the measured gap by 0.35 eV on average, and was usually too narrow."], "structure": {"cell": {"a": 5.634, "b": 5.35, "c": 6.162, "beta": 103.39}, "sites": [["K", "1a", 0, 0, 0], ["Na", "1a", 0.3632, 0, 0.6686], ["Na", "1b", 0.0921, 0.5, 0.3613], ["Na", "1b", 0.7348, 0.5, 0.6825], ["Cu", "2c", 0.556, 0.2532, 0.1878], ["As", "1a", 0.7969, 0, 0.4581], ["As", "1b", 0.3145, 0.5, 0.9133]], "relaxed_in": "r²SCAN", "starting_structure": "a calculated one from the Open Quantum Materials Database"}, "values": {"refractive_index_at_long_wavelengths": 2.76, "electronic_permittivity": 7.68, "refractive_index_at_589_nm": 3.83, "refractive_index_at_589_nm_by_polarisation": {"at 38° from a": 2.76, "at 51° from c": 3.38, "along b": 5.36}, "birefringence_at_long_wavelengths": 0.681, "birefringence_at_589_nm": 2.602, "abbe_number": null, "onset_of_direct_absorption_at_1_per_μm_eV": 1.74, "onset_above_band_gap_eV": 0.53, "onset_of_direct_absorption_at_10_per_μm_eV": 2.02, "direct_absorption_at_589_nm_per_μm": 23, "efficiency_of_an_ideal_solar_cell_0.5_μm_thick_by_direct_absorption_percent": 17.5}, "ground_state": {"method": "r²SCAN", "program": "dft", "energy_above_hull_meV_per_atom": 24, "magnetic_order": "none"}, "notes_on_the_results": {"notes": ["Every transition is moved up by 0.57 eV, which makes the least direct gap 1.72 eV, as in HSE06. The band gap in HSE06 is 1.21 eV, and without phonons nothing is absorbed between the two.", "The transition across r²SCAN's least direct gap, at Γ, is allowed: its Kane energy 2|p|²/m is 1.85 eV, as a mean over polarisations.", "Some polarisation reaches 1 per μm at 1.72 eV, and at 1.99 eV all of them do, a spread of 0.27 eV. The first polarisation lies along b and the last at 28° from a, 90° apart.", "Up to 9 eV, the mean ε₂, smoothed by 0.1 eV, has peaks of 8.5 at 2.2 eV and 10 at 3.8 eV.", "Light of 589 nm lies above the direct gap, so the index there is the real part of a complex one, which we haven't tested and which can change fast with the wavelength. The mean index doesn't rise from 656 nm to 486, where it is 3.58 and 2.91, so it has no Abbe number.", "The mean indices, the absorption, its onsets and the efficiency are from n and k averaged over the three principal polarisations, whose permittivities are the eigenvalues of the complex tensor. The electronic permittivity is the mean of those eigenvalues in the static limit, and so needn't be the mean index squared. At 589 nm the three polarisations have indices of 2.76, 3.37 and 5.36, and coefficients 4πk/λ of 3.9, 2.0 and 62 per μm. The onsets that are given for single polarisations are for linear ones, which needn't be these. Where the polarisations differ much, a real film or powder can be far from their mean, depending on its grains' size and orientation.", "Sunlight (AM1.5G) offers 39.7 mA/cm² above the band gap of 1.21 eV, of which a film 500 nm thick on a mirror, with no reflection at its front, absorbs 21.3 by direct transitions. With only the radiative loss of a perfect absorber with that gap, a film's efficiency would be 17.5%. With so indirect a gap a real film also absorbs with a phonon's help, as silicon does, and could be far more efficient.", "The remaining notes are on the crystal's structure and ground state.", "At its size, the gap in r²SCAN is typically 20 to 40% too narrow, by our tests, and can be under half the real one."]}, "run_times": {"this_property": ["HSE06 single point with band energies (8 atoms, 90 k-points, bands at 7 k-points): 41 s on 16 vCPUs (AMD EPYC).", "r²SCAN single point with independent-particle optics (8 atoms, 200 k-points, 100-point k-mesh for the optics, 87 bands, k·p interpolation between the k-points): 69 s on 4 vCPUs (Intel Xeon).", "r²SCAN single point with independent-particle optics (8 atoms, 200 k-points, 1 k-point for the optics, 13 empty bands): 38 s on 4 vCPUs (Intel Xeon).", "Together these used 18 vCPU-minutes."]}}